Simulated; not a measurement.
{"formula": "Y2O3", "space_group": "Ia-3", "property": "relaxed structure and ground state", "method": {"name": "PBEsol", "program": "VASP 6.6.1", "in_general": "The crystal is relaxed with density functional theory in VASP, a plane-wave PAW code, using PBEsol, a GGA functional, with spin. DFT starts from a learned potential's guess (PET-MAD or PET-OMat) where that lies near the starting structure, and from the starting structure too where the guess goes far. A few collinear magnetic orders are tried wherever a moment survives, and the relaxation keeps the starting symmetry unless such an order lowers it. All this is at 0 K, for perfectly ordered crystals, without zero-point energy, spin–orbit coupling, a Hubbard U or long-range dispersion forces. VASP gives the energies, forces and stresses, and our own optimiser moves the atoms and the cell, with the stress corrected for the finite cutoff."}, "values": {"volume_Å3_per_atom": 14.66, "density_g_per_cm3": 5.11, "formation_energy_eV_per_atom": -3.665, "band_gap_eV": 4.11, "least_direct_gap_eV": 4.14, "magnetic_order": "none"}, "structure": {"cell": {"a": 10.547}, "sites": [["Y", "8a", 0, 0, 0], ["Y", "24d", 0.2826, 0, 0.25], ["O", "48e", 0.0986, 0.1407, 0.6297]], "relaxed_in": "PBEsol", "starting_structure": "a measured one from the Crystallography Open Database", "before_relaxation": {"space_group": "Ia-3", "cell": {"a": 10.604}, "sites": [["Y", "8a", 0, 0, 0], ["Y", "24d", 0.2824, 0, 0.25], ["O", "48e", 0.0985, 0.1405, 0.6306]]}}, "measured": ["Measured at 295 K: a = 10.604 Å (Ferreira et al., Journal of Synchrotron Radiation, 2005; COD 1513300). The relaxed volume is 1.6% smaller. In the measured cell, the relaxed fractional coordinates put every atom within 0.01 Å of its measured place."], "notes_on_the_results": {"notes": ["Relaxed Y₂O₃: space group Ia-3, 40 atoms in the primitive cell, 14.66 Å³ per atom, 5.11 g/cm³", "Neighbours: Y1 has 6 O at 2.27 Å [YO₆ octahedron, angles 80 to 100°]. Y2 has 6 O (2 at 2.24, 2 at 2.25 and 2 at 2.32 Å). O has 4 Y at 2.24 to 2.32 Å. The shortest Y–Y distance is 3.49 Å.", "Formation energy: −3.665 eV per atom, from hcp Y (space group P6_3/mmc) and O₂ molecules.", "Magnetism: no moments survive from a start with parallel spins.", "Band gap (PBEsol): 4.11 eV, indirect, from a point near k = (0.5, 0, 0) to Γ. At their nearest, the two edges' k-points lie 0.30 Å⁻¹ apart. The least direct gap is 4.14 eV, at Γ. Here k is in the reciprocal axes of the conventional cell."]}, "run_times": {"this_calculation": ["The learned potential PET-MAD, first guess at the structure, which DFT may not use (40 atoms): 13 s on 4 vCPUs (AMD EPYC).", "VASP, PBEsol single point, 2 runs (40 atoms): 5.0 min (32 k-points) and 8.0 min (2×2×2 k-mesh, spin-polarised, light settings) on 32 vCPUs.", "The learned potential PET-OMat, finite-difference Hessian to precondition DFT's relaxation (40 atoms): 10 s on 4 vCPUs (Intel Xeon).", "VASP, PBEsol relaxation (40 atoms, 2×2×2 k-mesh, 7 steps): 11 min on 32 vCPUs (Intel Xeon).", "VASP, PBEsol single point with band energies (40 atoms, 3×3×3 k-mesh, bands at 38 k-points): 11 min on 32 vCPUs (AMD EPYC).", "Together these used 19 vCPU-hours."]}}